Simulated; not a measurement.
{"formula": "ZrCo2", "space_group": "Fd-3m", "property": "magnetocrystalline anisotropy and orbital moments", "method": {"name": "r²SCAN with spin–orbit coupling, by second variation with a local stand-in for r²SCAN's exchange–correlation kernel in the spins' response", "program": "dft", "known_error": "We haven't tested its orbital moments against measurements."}, "notes": ["Orbital moments are means over a site's atoms, within atomic spheres, in second variation, and positive where parallel to the atom's spin.", "The finest k-mesh has 432 points, with 58 empty bands and a smearing of 0.1 eV.", "The remaining notes are on the crystal's structure and ground state.", "r²SCAN puts the magnetic metals Cr, Fe and Co too low in energy beside many of their compounds, so one that has been made can seem unstable, most of all where that element is among its competing phases.", "r²SCAN can give a metal moments that are too large, or that the real one lacks, and can choose the wrong order."], "values": {"anisotropy_constant_MJ_per_m3": null, "spin_magnetisation_T": 0.56, "orbital_moments_μB": {"spins along a": {"Zr": -0.015, "Co": 0.072}}}, "structure": {"origin_choice": 2, "cell": {"a": 6.946}, "sites": [["Zr", "8a", 0.125, 0.125, 0.125], ["Co", "16d", 0.5, 0.5, 0.5]], "relaxed_in": "r²SCAN", "starting_structure": "a measured one from the Crystallography Open Database"}, "ground_state": {"method": "r²SCAN", "program": "dft", "energy_above_hull_meV_per_atom": 34, "magnetic_order": "ferromagnetic"}, "notes_on_the_results": {"notes": ["Spin–orbit coupling is added to the collinear state by second variation. In r²SCAN the spin moments within atomic spheres are Zr −0.35, Co 1.38 μB.", "The crystal and its order are cubic, so to second order in the coupling no direction is favoured. The fourth-order constant that is left isn't calculated. In a metal it is usually some hundredths of a MJ/m³, but can be much more where an atom has a large orbital moment."]}, "run_times": {"this_property": ["r²SCAN single point with force-theorem magnetic anisotropy (6 atoms, 432 k-points, spin-polarised): 11 s on 4 vCPUs (AMD EPYC)."]}}